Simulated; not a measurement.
{"formula": "La3RhAg", "space_group": "P-1", "property": "relaxed structure and formation energy", "method": {"name": "r²SCAN", "program": "dft", "known_error": "On alloys and other crystals with few anions or none in our tests, it missed measured formation enthalpies by 0.05 eV per atom and volumes by 1.5% on average. Its competing phases and elements may have used any of our builds. Put on one zero, their energies agreed within 0.13 meV per atom in nine of ten, but about one magnetic run in fifty ended in another state."}, "notes": ["A learned potential took the relaxation's first steps, and DFT finished it. No distortion of lower symmetry was looked for, except any that an order of spins or orbitals brings, so the crystal may be unstable against one.", "The hull is built from a list of measured and predicted phases of these elements, in the same method. Most of those were relaxed by a learned potential and then loosely by DFT, which in a few left the potential's cell as it was.", "In our tests the cohesive energies of 22 transition metals missed by 0.4 eV per atom on average, and a compound carries its elements' errors in proportion.", "The states at the Fermi level are averaged over about 0.1 eV.", "A label such as La1 counts that element's sites, in the structure's order.", "The formation energy is relative to double hcp La, fcc Rh and fcc Ag."], "values": {"formation_energy_eV_per_atom": -0.441, "energy_above_hull_meV_per_atom": 39, "cohesive_energy_eV_per_atom": 4.46, "band_gap_eV": 0.0, "states_at_fermi_level_per_eV_per_atom": 0.94, "unenhanced_sommerfeld_coefficient_mJ_per_K2_per_mol_of_atoms": 2.21, "density_g_per_cm3": 7.12, "volume_Å3_per_atom": 29.26, "magnetic_order": "none", "dimensions_of_bonding": 3, "is_polar": false, "nearest_neighbours_Å": {"La–Rh": 2.74, "Ag–Ag": 2.93}, "neighbours": {"La1": "2 Rh at 2.76 and 3.54 Å, 3 Ag (1 at 3.28, 1 at 3.30 and 1 at 3.36 Å) and 7 La at 3.51 to 4.03 Å", "La2": "3 Rh (1 at 2.93, 1 at 3.03 and 1 at 3.06 Å), 2 Ag at 3.19 and 3.39 Å and 7 La at 3.69 to 3.93 Å", "La3": "2 Rh at 2.74 and 2.94 Å (95° apart), 3 Ag (1 at 3.42, 1 at 3.64 and 1 at 3.67 Å) and 9 La at 3.51 to 4.14 Å", "Rh": "7 La (6 at 2.74 to 3.06 and 1 at 3.54 Å) and 1 Rh at 3.01 Å", "Ag": "1 Ag at 2.93 Å and 8 La at 3.19 to 3.67 Å"}, "lowest_mixture_of_other_formulas": [{"formula": "La7Rh3", "space_group": "P6_3mc", "share_of_atoms": 0.5, "formation_energy_eV_per_atom": -0.572, "structure_is_from": "the Materials Project"}, {"formula": "LaAg", "space_group": "Pnma", "share_of_atoms": 0.3, "formation_energy_eV_per_atom": -0.268, "structure_is_by_analogy": true}, {"formula": "La2RhAg", "space_group": "P2_1/m", "share_of_atoms": 0.2, "formation_energy_eV_per_atom": -0.565, "structure_is_by_analogy": true}], "energy_above_that_mixture_meV_per_atom": 39}, "structure": {"cell": {"a": 5.891, "b": 6.962, "c": 8.609, "alpha": 100.31, "beta": 103.86, "gamma": 115.6}, "sites": [["La", "2i", 0.0578, 0.1993, 0.3299], ["La", "2i", 0.2921, 0.8385, 0.1276], ["La", "2i", 0.3519, 0.472, 0.768], ["Rh", "2i", 0.2381, 0.1614, 0.9662], ["Ag", "2i", 0.3599, 0.7618, 0.4865]], "relaxed_in": "r²SCAN", "before_relaxation": {"source": "a calculated one from the Alexandria database", "space_group": "P-1", "cell": {"a": 5.925, "b": 6.859, "c": 8.578, "alpha": 99.7, "beta": 103.48, "gamma": 114.99}, "sites": [["La", "2i", 0.0602, 0.1976, 0.3259], ["La", "2i", 0.294, 0.8331, 0.125], ["La", "2i", 0.338, 0.4654, 0.7634], ["Rh", "2i", 0.2381, 0.1689, 0.9712], ["Ag", "2i", 0.355, 0.7598, 0.488]]}}, "notes_on_the_results": {"notes": ["Another structure of this formula, one built by analogy with a form of La₃RhSn, in space group Pnma, lies 32 meV per atom below the crystal. That structure has a formation energy of −0.472 eV per atom and 29.2 Å³ per atom, and is listed with 20 atoms in its primitive cell. On its own mesh of k-points, that structure's gap is zero in r²SCAN.", "No lower state came from starting with parallel or opposed spins."]}, "run_times": {"relaxation_and_ground_state": ["The learned potential PET-MAD, first guess at the structure, which DFT may not use (10 atoms): 14 s on 4 vCPUs (AMD EPYC).", "r²SCAN single point (10 atoms, 48 k-points, spin-polarised): 1.9 min on 4 vCPUs (Intel Xeon).", "r²SCAN single point, 18 runs (10 atoms): from 12 s (120 k-points, spin-polarised, light settings) to 64 s (336 k-points) on 16 vCPUs, summing to 11 min.", "r²SCAN relaxation (10 atoms, 160 k-points, 8 steps): 58 s on 16 vCPUs (Intel Xeon).", "r²SCAN single point with band energies (10 atoms, 168 k-points, bands at 434 k-points): 38 s on 16 vCPUs (Intel Xeon).", "Together these used 3.5 vCPU-hours."]}}